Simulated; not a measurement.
{"formula": "CaNi4P2", "space_group": "R-3m", "property": "electric field gradients and quadrupole couplings", "method": {"name": "r²SCAN", "program": "our DFT code", "known_error": "In our tests on 74 crystals, none a known magnet or with a U, 83 quadrupole couplings lay typically 10% from the measured ones, but small ones can be far off, and in four salts with nearly degenerate d orbitals Fe's Mössbauer splittings were mostly 1.6 to 3 times too large."}, "notes": ["The gradients are for atoms at rest. Vzz is the tensor's principal value of largest size. A coupling is the size of eQVzz/h, for the isotope's tabulated quadrupole moment Q (Stone, IAEA, INDC(NDS)-0833, 2021). A site's number counts its element's sites in the structure's order.", "The gradients are those of the magnetic state, whose order, uneven filling of the orbitals or slight distortion can give a site a gradient or an asymmetry that the structure's symmetry forbids. Where it makes a site's atoms differ, the largest is given. An NQR line leaves out the hyperfine field of that order, which would split it."], "caution": "Some of these results are doubtful; see the notes after them.", "values": {"sites": {"Ca": {"Vzz_1e21_V_per_m2": -1.23, "asymmetry": 0.0, "Vzz_axis": "along c (towards a neighbouring Ni)", "isotope": "43Ca", "quadrupole_coupling_size_MHz": 1.21, "highest_NQR_line_MHz": 0.259}, "Ni1": {"Vzz_1e21_V_per_m2": 2.9, "asymmetry": 0.0, "isotope": "61Ni", "quadrupole_coupling_size_MHz": 11.4, "highest_NQR_line_MHz": 5.69}, "Ni2": {"Vzz_1e21_V_per_m2": 0.19, "asymmetry": 0.0, "isotope": "61Ni", "quadrupole_coupling_size_MHz": 0.744, "highest_NQR_line_MHz": 0.372}, "P": {"Vzz_1e21_V_per_m2": -0.79, "asymmetry": 0.0}}}, "structure": {"cell": {"a": 3.838, "c": 22.387}, "sites": [["Ca", "3a", 0, 0, 0], ["Ni", "6c", 0, 0, 0.1417], ["Ni", "6c", 0, 0, 0.4313], ["P", "6c", 0, 0, 0.2413]], "relaxed_in": "r²SCAN", "starting_structure": "a calculated one from the Alexandria database"}, "ground_state": {"method": "r²SCAN", "program": "our DFT code", "energy_above_hull_meV_per_atom": 72, "magnetic_order": "ferromagnetic", "kind_of_order_is_decided_in_this_method": false}, "notes_on_the_results": {"notes": ["The gradient at Ni1 and Ni2 is less sure than the known error says. In our repeats of gradients over 0.3 × 10²¹ V/m² that passed our other checks, our DFT code's and VASP's sizes differed by over a quarter at 17 of 48 sites of Ni and 12 of 44 of Ir, against 4% of all others.", "At Ni1, Ni2 and P, a coarser mesh of k-points may change the gradient by up to a quarter, or by 0.04 × 10²¹ V/m² where it is small.", "The remaining notes are on the crystal's structure and ground state.", "Another structure of this formula, one from OQMD in space group P4_2/mnm, lies 55 meV per atom below the crystal.", "The magnetic order is undecided, since the lowest states are too close to rank with confidence. DFT often gives a metal weak moments that the real one lacks, so this one's may not be real."]}, "run_times": {"this_property": ["Our DFT code, r²SCAN single point with electric field gradients, 2 runs (7 atoms, spin-polarised): 57 s (2,646 k-points) and 60 s (4,624 k-points) on 16 vCPUs (Intel Xeon)."]}}